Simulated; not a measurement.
{"formula": "Rb3Ag(PO4)2", "space_group": "P-1", "property": "refractive index and optical absorption", "method": {"name": "r²SCAN by independent particles, moved to HSE06's gap, without excitons, local fields, phonons or spin–orbit coupling", "program": "dft", "known_error": "In our tests on 54 crystals with direct gaps over 1.2 eV, it missed the refractive index measured below the gap by 3% on average, while Abbe numbers were about a quarter too high, and absorption near the edge was often only half the measured."}, "notes": ["Local fields, which are strong in a molecule or a molecular ion, would lower the index most along its bonds, and can halve the birefringence.", "The onsets share the error of HSE06's gap. In our one test on a compound with trivalent Cu, Ag or Au, the mixed-valent AgO, HSE06's gap was a few tenths of an eV narrower than the measured one, though it often overstates other metals' gaps between d levels.", "Coordinates of k are in the reciprocal axes of the conventional cell.", "The remaining notes are on the crystal's structure and ground state.", "In our tests on oxides and fluorides of Cu or Ag that is beyond divalent, the gap in r²SCAN was typically 45 to 65% narrower than HSE06's, which may itself be too wide."], "caution": "Some of these results are doubtful; see the notes after them.", "structure": {"cell": {"a": 4.949, "b": 6.754, "c": 7.928, "alpha": 97.67, "beta": 89.92, "gamma": 106.52}, "sites": [["Rb", "1a", 0, 0, 0], ["Rb", "2i", 0.2977, 0.581, 0.7299], ["Ag", "1b", 0, 0, 0.5], ["P", "2i", 0.4007, 0.8141, 0.2769], ["O", "2i", 0.3102, 1.0197, 0.3336], ["O", "2i", 0.2656, 0.1167, 0.704], ["O", "2i", 0.266, 0.6477, 0.3851], ["O", "2i", 0.3465, 0.7513, 0.0863]], "relaxed_in": "r²SCAN", "starting_structure": "a guess, made by putting other elements into another crystal's structure, and relaxing or resizing it with learned potentials"}, "values": {"refractive_index_at_long_wavelengths": 1.89, "electronic_permittivity": 3.58, "refractive_index_at_589_nm": 2.37, "refractive_index_at_589_nm_by_polarisation": {"at 23° from b": 1.6, "at 42° from a": 2.31, "at 48° from a": 2.99}, "birefringence_at_long_wavelengths": 0.59, "birefringence_at_589_nm": 1.393, "abbe_number": null, "onset_of_direct_absorption_at_1_per_μm_eV": 2.26, "onset_above_band_gap_eV": 0.11, "onset_of_direct_absorption_at_10_per_μm_eV": 2.3, "direct_absorption_at_589_nm_per_μm": 0, "efficiency_of_an_ideal_solar_cell_0.5_μm_thick_by_direct_absorption_percent": 15.3}, "ground_state": {"method": "r²SCAN", "program": "dft", "energy_above_hull_meV_per_atom": 0, "magnetic_order": "none"}, "notes_on_the_results": {"notes": ["Every transition is moved up by 0.91 eV, which makes the least direct gap 2.26 eV, as in HSE06. The band gap in HSE06 is 2.15 eV, and without phonons nothing is absorbed between the two.", "The transition across r²SCAN's least direct gap, at a point near k = (−0.29, 0.25, 0.47), is weak: its Kane energy 2|p|²/m is 0.06 eV, as a mean over polarisations. No transition at that point up to 3.0 eV higher has a mean Kane energy of 1 eV. But absorption is strong just above that gap, so the transition across the least direct gap doesn't describe the edge.", "Some polarisation reaches 1 per μm at 2.26 eV, but from 3.34 to 3.65 eV none does, and only at 4.37 eV do they all. The first polarisation lies at 41° from c and the last at 8° from b, 65° apart. In between, the strongest absorption falls back to 0.00 per μm, at 3.46 eV.", "Up to 9 eV, the mean ε₂, smoothed by 0.1 eV, has peaks of 7.0 at 2.6 eV, 2.6 at 3.8 eV, 1.5 at 4.3 eV and 0.26 at 6.5 eV.", "The mean index rises by 0.9097 from 656 to 486 nm, for an Abbe number of 1.5, which doesn't count, since the crystal absorbs at or near those wavelengths.", "Sunlight (AM1.5G) offers 11.5 mA/cm² above the band gap of 2.15 eV, of which a film 500 nm thick on a mirror, with no reflection at its front, absorbs 9.0 by direct transitions. With only the radiative loss of a perfect absorber with that gap, a film's efficiency would be 15.3%.", "A weaker band lies below the main absorption, and the onset at 1 per μm may be either's.", "In hindsight, the test on AgO probably shows no error of HSE06's.", "The remaining notes are on the crystal's structure and ground state.", "The crystal's relaxation moved far from the starting structure."]}, "run_times": {"this_property": ["HSE06 single point with band energies (14 atoms, 72 k-points, bands at 5 k-points): 29 s on 16 vCPUs (Intel Xeon).", "r²SCAN single point with independent-particle optics (14 atoms, 72 k-points, 103 bands, k·p interpolation between the k-points): 79 s on 4 vCPUs (Intel Xeon).", "r²SCAN single point with independent-particle optics (14 atoms, 72 k-points, 1 k-point for the optics, 20 empty bands): 34 s on 4 vCPUs (Intel Xeon).", "Together these used 15 vCPU-minutes."]}}